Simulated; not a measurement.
{"formula": "Ca2TiSnSi2O10", "space_group": "P-1", "property": "phonon spectrum", "method": {"name": "harmonic phonons by finite displacements in r²SCAN", "program": "The DFT code for the forces and phonopy 4.13 for the interpolation, with our own scripts for the force constants and sums", "known_error": "In our tests of r²SCAN on insulators without moments, the highest optical frequency at Γ, without any longitudinal shift, was typically 1.3% from the measured one (91 crystals) and the entropy at 298 K 1.2% (62), with nine in ten within about 6 and 4%, but one soft polar mode was 30% too low."}, "notes": ["The force constants are from frozen waves at 8 distinct wavevectors, on a superlattice that is at least 10 Å across.", "The LO–TO splitting is from Born charges and ε∞ found by perturbation theory with r²SCAN.", "The optical frequencies at Γ are without the shift of the longitudinal modes.", "The sums over the modes are given whether or not the crystal survives to each temperature, and leave out anharmonicity and thermal expansion.", "An instability between the calculated wavevectors could be missed, as could a weak one to a uniform strain.", "The Debye temperature is that of a Debye spectrum with the same mean frequency, and can lie far from the usual one, which rests on the sound waves.", "The dispersion's lines are in the reciprocal axes of the conventional cell, and run from Γ up to the wave that doubles the primitive cell. A point with * is interpolated, which is least sure for the lowest branches, and can make a real mode imaginary. At ζ = 0 the longitudinal modes have their shift for that direction.", "Wavevectors q are in the reciprocal axes of the conventional cell.", "The values leave out spin–orbit coupling.", "The remaining notes are on the crystal's structure and ground state.", "In a wide-gap oxide of Ti, V, Nb, Ta, Mo or W, the gap in r²SCAN is typically 0 to 15% below the measured edge of absorption, by our tests."], "structure": {"cell": {"a": 5.462, "b": 5.534, "c": 7.132, "alpha": 104.47, "beta": 103.35, "gamma": 106.02}, "sites": [["Ca", "2i", 0.3334, 0.6666, 0.2245], ["Ti", "1a", 0, 0, 0], ["Sn", "1b", 0, 0, 0.5], ["Si", "2i", 0.3211, 0.6837, 0.7513], ["O", "2i", 0.0799, 0.9243, 0.2405], ["O", "2i", 0.1001, 0.6843, 0.8735], ["O", "2i", 0.2682, 0.3871, 0.5994], ["O", "2i", 0.3222, 0.8879, 0.6206], ["O", "2i", 0.386, 0.2418, 0.0783]], "relaxed_in": "r²SCAN", "starting_structure": "a calculated one from the Materials Project"}, "values": {"has_imaginary_modes": false, "highest_frequency_cm-1": 1026, "optical_frequencies_at_gamma_cm-1": [73, 78, 143, 148, 158, 171, 196, 212, 222, 223, 239, 260, 279, 290, 292, 300, 304, 314, 324, 328, 336, 345, 363, 371, 399, 427, 460, 489, 493, 532, 536, 546, 554, 557, 566, 702, 751, 838, 853, 858, 878, 897, 910, 924, 976], "highest_longitudinal_frequency_at_gamma_cm-1": 1020, "frequencies_at_zone_boundary_cm-1": {"q = (1/2, 0, 0)": [49, 86, 93, 106, 131, 161, 178, 192, 193, 202, 212, 217, 221, 230, 255, 260, 262, 268, 281, 294, 301, 332, 333, 351, 359, 378, 388, 414, 449, 462, 489, 496, 523, 535, 552, 559, 563, 600, 702, 761, 847, 861, 875, 894, 908, 928, 946, 988], "q = (0, 1/2, 0)": [55, 86, 94, 116, 128, 155, 173, 178, 199, 202, 202, 219, 226, 236, 248, 258, 271, 280, 288, 290, 307, 321, 346, 361, 367, 370, 384, 425, 451, 463, 485, 490, 528, 540, 544, 553, 559, 604, 707, 764, 843, 853, 876, 877, 899, 932, 940, 1021], "q = (0, 1/2, 1/2)": [66, 78, 122, 126, 136, 151, 169, 186, 198, 200, 206, 216, 225, 242, 253, 266, 277, 281, 297, 302, 314, 336, 338, 348, 349, 364, 389, 420, 446, 458, 478, 492, 500, 540, 552, 559, 574, 587, 692, 794, 843, 852, 859, 883, 900, 929, 944, 1026], "q = (1/2, 1/2, 0)": [66, 75, 100, 123, 141, 171, 173, 182, 185, 202, 220, 233, 242, 249, 254, 265, 277, 283, 295, 300, 309, 312, 322, 347, 359, 368, 385, 395, 449, 466, 483, 509, 532, 542, 557, 557, 563, 581, 704, 745, 857, 862, 871, 879, 894, 945, 948, 1008], "q = (1/2, 0, 1/2)": [66, 68, 98, 131, 141, 156, 172, 172, 198, 204, 210, 226, 233, 237, 254, 255, 271, 285, 293, 312, 312, 322, 330, 341, 361, 380, 383, 395, 441, 463, 475, 490, 522, 532, 543, 551, 576, 581, 731, 771, 856, 864, 866, 896, 909, 915, 950, 992], "q = (0, 0, 1/2)": [67, 78, 87, 89, 123, 132, 158, 161, 195, 199, 216, 233, 235, 250, 255, 258, 270, 283, 298, 318, 322, 334, 342, 348, 352, 357, 394, 403, 435, 441, 496, 500, 524, 532, 539, 549, 567, 568, 732, 786, 838, 854, 873, 880, 906, 921, 987, 992], "q = (1/2, 1/2, 1/2)": [73, 77, 131, 134, 147, 157, 172, 188, 194, 207, 210, 222, 249, 249, 257, 277, 280, 292, 292, 295, 304, 309, 334, 338, 351, 366, 392, 397, 443, 483, 495, 496, 517, 518, 549, 551, 569, 577, 692, 772, 851, 865, 871, 890, 891, 931, 973, 994]}, "dispersion_cm-1": {"(ζ, 0, 0)": {"ζ = 0": [0, 0, 0, 73, 79, 143, 149, 158, 171, 196, 213, 222, 230, 244, 268, 281, 290, 293, 300, 312, 314, 328, 336, 345, 362, 371, 390, 427, 458, 464, 493, 495, 533, 536, 554, 555, 566, 570, 702, 751, 853, 856, 878, 891, 910, 924, 975, 976], "ζ = 1/4*": [41, 74, 83, 88, 112, 138, 156, 174, 186, 198, 207, 227, 231, 235, 253, 263, 275, 285, 289, 303, 315, 332, 344, 348, 355, 374, 386, 433, 440, 458, 491, 508, 514, 535, 556, 557, 564, 589, 702, 756, 855, 859, 875, 894, 906, 927, 954, 987], "ζ = 1/2": [49, 86, 93, 106, 131, 161, 178, 192, 193, 202, 212, 217, 221, 230, 255, 260, 262, 268, 281, 294, 301, 332, 333, 351, 359, 378, 388, 414, 449, 462, 489, 496, 523, 535, 552, 559, 563, 600, 702, 761, 847, 861, 875, 894, 908, 928, 946, 988]}, "(0, ζ, 0)": {"ζ = 0": [0, 0, 0, 73, 81, 143, 148, 159, 171, 196, 212, 222, 233, 243, 263, 283, 290, 300, 300, 314, 323, 328, 328, 345, 360, 371, 372, 427, 446, 478, 493, 498, 534, 536, 547, 554, 566, 577, 703, 751, 840, 853, 875, 878, 899, 910, 976, 1014], "ζ = 1/4*": [55, 61, 81, 93, 125, 131, 156, 165, 183, 196, 206, 224, 225, 243, 255, 272, 280, 282, 300, 308, 313, 326, 337, 350, 366, 374, 379, 430, 440, 470, 488, 506, 515, 537, 550, 555, 563, 594, 705, 758, 841, 853, 875, 878, 897, 921, 960, 1018], "ζ = 1/2": [55, 86, 94, 116, 128, 155, 173, 178, 199, 202, 202, 219, 226, 236, 248, 258, 271, 280, 288, 290, 307, 321, 346, 361, 367, 370, 384, 425, 451, 463, 485, 490, 528, 540, 544, 553, 559, 604, 707, 764, 843, 853, 876, 877, 899, 932, 940, 1021]}, "(0, 0, ζ)": {"ζ = 0": [0, 0, 0, 73, 94, 143, 149, 159, 171, 196, 222, 223, 235, 244, 266, 279, 290, 292, 300, 314, 323, 328, 335, 345, 362, 364, 371, 400, 427, 462, 493, 503, 534, 536, 547, 554, 561, 566, 751, 778, 839, 853, 871, 878, 910, 918, 976, 997], "ζ = 1/4*": [48, 56, 69, 89, 104, 132, 145, 163, 188, 202, 208, 228, 240, 244, 262, 266, 279, 291, 297, 313, 328, 332, 338, 346, 353, 362, 387, 397, 429, 456, 487, 514, 525, 531, 544, 552, 563, 568, 741, 783, 838, 853, 872, 879, 908, 919, 981, 996], "ζ = 1/2": [67, 78, 87, 89, 123, 132, 158, 161, 195, 199, 216, 233, 235, 250, 255, 258, 270, 283, 298, 318, 322, 334, 342, 348, 352, 357, 394, 403, 435, 441, 496, 500, 524, 532, 539, 549, 567, 568, 732, 786, 838, 854, 873, 880, 906, 921, 987, 992]}}, "density_of_states": {"bin_width_cm-1": 100, "percent_of_modes": [6, 14, 21, 16, 9, 14, 0, 4, 9, 6, 1]}, "mean_frequency_cm-1": 432, "mean_frequency_by_element_cm-1": {"Ca": 197, "Ti": 319, "Sn": 218, "Si": 581, "O": 481}, "debye_temperature_of_the_mean_frequency_K": 828, "widest_gap_cm-1": 88, "branch_groups": [{"branches": 38, "range_cm-1": [0, 604], "kinetic_energy_percent": {"O": 60, "Ca": 16}}, {"branches": 2, "range_cm-1": [692, 802], "kinetic_energy_percent": {"O": 85}}, {"branches": 8, "range_cm-1": [837, 1026], "kinetic_energy_percent": {"O": 71, "Si": 28}}], "zero_point_energy_meV_per_atom": 80.3, "vibrational_free_energy_meV_per_atom": {"50 K": 80, "100 K": 79, "200 K": 72, "298 K": 58, "600 K": -18, "1000 K": -172}, "vibrational_entropy_J_per_K_mol_atoms": {"50 K": 0.9, "100 K": 3.7, "200 K": 10.5, "298 K": 16.7, "600 K": 30.8, "1000 K": 42.7}, "isochoric_heat_capacity_J_per_K_mol_atoms": {"50 K": 2.1, "100 K": 6.5, "200 K": 13.4, "298 K": 17.4, "600 K": 22.3, "1000 K": 23.9}, "isochoric_specific_heat_at_298_K_J_per_g_K": 0.602, "mean_on_site_force_constant_N_per_m": {"Ca": 122, "Ti": 367, "Sn": 472, "Si": 701, "O": 279}, "rms_displacement_along_one_axis_at_298_K_Å": {"Ca": 0.117, "Ti": 0.065, "Sn": 0.06, "Si": 0.061, "O": 0.081}, "rms_displacement_along_one_axis_at_0_K_Å": {"Ca": 0.056, "Ti": 0.039, "Sn": 0.03, "Si": 0.04, "O": 0.055}, "rms_displacement_by_axis_at_298_K_Å": {"Ca": {"a": 0.091, "b": 0.082, "c": 0.174}, "Ti": {"a": 0.069, "b": 0.065, "c": 0.059}, "Sn": {"a": 0.063, "b": 0.06, "c": 0.056}, "Si": {"a": 0.06, "b": 0.057, "c": 0.067}, "O": {"a": 0.078, "b": 0.078, "c": 0.086}}}, "ground_state": {"method": "r²SCAN", "program": "dft", "energy_above_hull_meV_per_atom": 1, "magnetic_order": "none"}, "notes_on_the_results": {"notes": ["The zone's boundary is listed only where a wave doubles the cell. The softest mode there has 63% of its kinetic energy on Ca, 19% on Sn and 12% on O, and moves the atoms mostly along c. Ca moves furthest."]}, "run_times": {"this_property": ["r²SCAN single point, 207 runs: from 7 s (16 atoms, 64 k-points) to 2.5 min (32 atoms, 32 k-points) on 4 vCPUs, summing to 2.7 h.", "r²SCAN single point, 25 runs (32 atoms, 32 k-points): 9 to 41 s each on 16 vCPUs, summing to 6.1 min.", "r²SCAN DFPT permittivity and Born charges with their ground state (16 atoms, 60 k-points, further k-points of its own for the field's response): 12 s on 16 vCPUs (Intel Xeon).", "phonopy, phonon spectrum and thermal properties from given force constants (16 atoms): 8 s on 4 vCPUs (AMD EPYC).", "phonopy, phonon density of states from given force constants (16 atoms): 4 s on 4 vCPUs (AMD EPYC).", "phonopy, phonon dispersion from given force constants (16 atoms): 1 s on 4 vCPUs (Intel Xeon).", "Together these used 12 vCPU-hours."]}}